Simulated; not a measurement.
{"formula": "ZrTiBr6", "space_group": "P-1", "property": "magnetic ground state among collinear orders", "method": {"name": "r²SCAN+U+rVV10 (U = 1.4 eV on Ti)", "program": "dft", "known_error": "On oxides and halides with a U in our tests, it told rightly whether a magnet has a net moment or is an antiferromagnet in 158 of 184, missed measured ordered moments by 0.3 μB on average, and gave an order to 10 of 11 that really have none. Its competing phases and elements may have used any of our builds. Put on one zero, their energies agreed within 0.13 meV per atom in nine of ten, but about one magnetic run in fifty ended in another state."}, "notes": ["The moments are spins alone, and a site's is that within a sphere whose radius is about 0.4 of its atom's shortest bond.", "A label such as Ti2 counts that element's sites, in the structure's order.", "The crystal's structure is within 0.1 Å of space group C2/m.", "In our tests on five chlorides and bromides, the gap in r²SCAN with a U was up to 1.5 eV too narrow.", "With a U, an order of the d orbitals can distort a crystal far more than it really does."], "caution": "Some of these results are doubtful; see the notes after them.", "structure": {"cell": {"a": 6.633, "b": 9.222, "c": 9.238, "alpha": 76.96, "beta": 68.97, "gamma": 68.97}, "sites": [["Zr", "2i", 0.2446, 0.7516, 0.7486], ["Ti", "1a", 0, 0, 0], ["Ti", "1h", 0.5, 0.5, 0.5], ["Br", "2i", 0.0344, 0.9661, 0.2873], ["Br", "2i", 0.0356, 0.2849, 0.9671], ["Br", "2i", 0.0514, 0.6267, 0.6269], ["Br", "2i", 0.4436, 0.874, 0.8722], ["Br", "2i", 0.4689, 0.2138, 0.5337], ["Br", "2i", 0.4702, 0.5323, 0.214]], "relaxed_in": "r²SCAN+U+rVV10 (U = 1.4 eV on Ti)", "starting_structure": "a calculated one from the Open Quantum Materials Database"}, "values": {"magnetic_order": "ferrimagnetic", "kind_of_order_is_decided_in_this_method": true, "net_moment_μB_per_formula_unit": 0.0, "site_moments_μB": {"Ti2": 1.41, "Ti1": -1.41}, "list_of_orders": [{"order": "the ground state's order (spins opposed in all of the Ti–Ti pairs at 6.42 Å and 2/3 at 6.63 Å)", "energy_meV_per_magnetic_atom": -52}, {"order": "spins opposed in all of the Ti–Ti pairs at 6.42 Å and none at 6.63 Å", "energy_meV_per_magnetic_atom": -51}, {"order": "spins opposed in none of the Ti–Ti pairs at 6.42 Å and 2/3 at 6.63 Å", "energy_meV_per_magnetic_atom": -1.7}, {"order": "parallel spins", "energy_meV_per_magnetic_atom": 0}]}, "ground_state": {"method": "r²SCAN+U+rVV10", "program": "dft", "energy_above_hull_meV_per_atom": 0}, "notes_on_the_results": {"notes": ["By their coarse meshes of k-points, the list's energies can be several meV off.", "The crystal's relaxation began in space group P-31m with 8 atoms in the primitive cell, and didn't keep that symmetry.", "Its opposed Ti moments are equal, as in an antiferromagnet, and it counts as ferrimagnetic only because no symmetry relates their sites. Spins are opposed in all of the Ti1–Ti2 pairs at 6.42 Å and in all at 6.63 Å.", "This is the lowest state found from 13 collinear starts. The list's distances and energies, per Ti, are from rougher runs with fewer k-points, on one structure close to the final one. With the two compared states relaxed and with the full k-points, this state lies 53 meV per Ti below parallel spins. The list leaves out further states, from +6.5 up.", "The electrons with a U may settle in several states, and this is the lowest that a search found in this cell. The orbitals with a U have less symmetry than the starting structure, and the atoms were free to follow."]}}